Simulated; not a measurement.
{"formula": "Fe3Co", "space_group": "Fm-3m", "property": "dilute substitutional solute", "of": {"solute": "Cu"}, "method": {"name": "r²SCAN supercell, relaxed in a fixed cell and corrected for its strain", "program": "dft", "known_error": "In pure non-magnetic metals, plain r²SCAN missed 22 measured heats of solution by 0.13 eV on average and up to 0.5, 32 changes of volume by 0.6 Å³ and up to 3.8, with transition metals' the worst, and 18 bindings with a vacancy by 0.07 eV and up to 0.2, and all three heats at saturation were 0.3 to 0.7 eV too high; no compound was checked; no magnet was checked in this functional."}, "notes": ["One atom of Cu took the place of one of Fe or Co in a ferromagnetic supercell of 64 atoms that repeats every 9.8 Å, and the atoms were relaxed in the fixed cell. Each of three unlike sites was calculated.", "No site between the atoms was calculated. Each relaxation kept its starting symmetry, so a lower form with less would have been missed. Zero-point motion and the entropy of vibrations are left out.", "An element's sites are numbered in the order in which the structure lists them.", "The remaining notes are on the crystal's structure and ground state.", "r²SCAN puts the magnetic metals Cr, Fe and Co too low in energy beside many of their compounds, so one that has been made can seem unstable, most of all where that element is among its competing phases.", "r²SCAN can give a metal moments that are too large, or that the real one lacks, and can choose the wrong order."], "caution": "The crystal's structure or ground state is in some doubt; see the notes after the results.", "structure": {"cell": {"a": 5.676}, "sites": [["Fe", "4a", 0, 0, 0], ["Fe", "8c", 0.25, 0.25, 0.25], ["Co", "4b", 0.5, 0.5, 0.5]], "relaxed_in": "r²SCAN", "starting_structure": "an ordered model of a disordered alloy, made by putting other elements into a structure from the Materials Project or the Crystallography Open Database and relaxing it with the learned potential PET-OMat"}, "values": {"replaces": "Fe", "site": ["Fe", "4a", 0, 0, 0], "heat_of_solution_from_its_element_eV": 0.5, "chemical_potential_of_the_replaced_atom_for_that_heat_from_its_element_eV": -0.02, "heat_of_solution_at_saturation_eV": 0.5, "change_of_volume_Å3_per_solute_atom": 0.7}, "ground_state": {"method": "r²SCAN", "program": "dft", "energy_above_hull_meV_per_atom": 17, "magnetic_order": "ferromagnetic"}, "notes_on_the_results": {"notes": ["Its heat of solution on Fe1 is 0.50 eV, counted from fcc Cu (space group Fm-3m). That is for the growth of the host that favours the solute most, with a chemical potential, counted from the element at 0 K, of −0.02 eV for Fe, in equilibrium with solid Fe₅Co₂ from Alexandria. It would be 0.66 eV on Co and 0.80 eV on Fe2, in the growth that favours each. None of the compounds of Cu that were calculated would form first in that growth, so the heat at saturation is the same. The higher that is, the less dissolves.", "Relaxing moves the nearest atoms: 8 Fe by 0.01 Å outwards on average; 6 Co by 0.01 Å inwards on average. By the cell's stress and the host's bulk modulus, each atom of Cu would swell the crystal by 0.7 Å³, or 6% of a mean atom's volume. The Cu has next to no moment. It changes the crystal's net moment by −2.31 μB.", "The remaining notes are on the crystal's structure and ground state.", "Another structure of this formula, one from the Materials Project in space group P4/mmm, lies 11 meV per atom below the crystal."]}, "run_times": {"this_property": ["Choice of a supercell: 3 s on 16 vCPUs (AMD EPYC).", "r²SCAN single point, 10 runs (spin-polarised): from 10 s (4 atoms, 3,456 k-points) to 8.5 min (64 atoms, 6×6×6 k-mesh) on 4 vCPUs, summing to 31 min.", "r²SCAN single point (64 atoms, 6×6×6 k-mesh, spin-polarised): 6 s on one H100 GPU.", "r²SCAN single point (64 atoms, 6×6×6 k-mesh, spin-polarised): 15 min on 16 vCPUs (Intel Xeon).", "r²SCAN relaxation in a fixed cell, 2 runs (64 atoms, 3×3×3 k-mesh, spin-polarised): 37 s (3 steps) and 40 s (4 steps) on 16 vCPUs.", "r²SCAN relaxation in a fixed cell, 3 runs (64 atoms, 3×3×3 k-mesh, spin-polarised, 4 steps): 5 to 6 s each on one H100 GPU, summing to 16 s.", "r²SCAN relaxation in a fixed cell (64 atoms, 3×3×3 k-mesh, spin-polarised, 3 steps): 80 s on 4 vCPUs (Intel Xeon 6975P-C).", "Together these used 6.4 vCPU-hours and 22 s of an H100.", "Its runs, timed or not, include those on the perfect crystal, but not any shared ones behind its elements' energies and its competing phases."]}}